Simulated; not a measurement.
{"formula": "K2SO4", "space_group": "Pnma", "property": "the electronic and static permittivities, Born charges and optical vibrations at Γ", "method": {"name": "the dielectric response, starting from the crystal as relaxed in PBE+D3", "program": "our DFT code", "run_in": "PBE+D3", "as_run": ["Our DFT code calculated the response to a field and the vibrations at Γ by perturbation theory in PBE+D3, for the relaxed crystal."], "by_quantity": ["birefringence: PBE+D3, of the electrons alone, at long wavelengths; in size", "refractive index: PBE+D3, of the electrons alone, at long wavelengths"], "in_general": "Perturbation theory gives the electronic permittivity and, except in most magnets, the Born charges. Where it can't take the ground state's functional, another stands in. Harmonic vibrations give the ions' part. Against measurements, r²SCAN's electronic permittivity was typically 5% off (HSE06's 2%), at worst 31% high or 66% low, and the top frequency 3%. Across 120 crystals, r²SCAN's static permittivity was typically 4% off below 20, and 21% above. Our DFT code gives the electrons' response and force constants. A repeat uses VASP. Our own scripts take slopes where runs give only forces or Berry phases, impose symmetry and sum rules, find the modes, and apply Gonze and Lee's formulas."}, "notes": ["Our DFT code calculated the response to a field and the vibrations at Γ by perturbation theory in PBE+D3, for the relaxed crystal."], "structure": {"cell": {"a": 7.482, "b": 5.771, "c": 10.09}, "sites": [["K", "4c", 0.0105, 0.25, 0.2016], ["K", "4c", 0.3287, 0.25, 0.9115], ["S", "4c", 0.2677, 0.25, 0.5802], ["O", "4c", 0.1999, 0.25, 0.44], ["O", "4c", 0.4668, 0.25, 0.5824], ["O", "8d", 0.1984, 0.038, 0.6491]], "relaxed_in": "PBE+D3", "starting_structure": "a measured one from the Crystallography Open Database"}, "values": {"electronic_permittivity": 2.35, "static_permittivity": 6.7, "refractive_index": 1.534, "birefringence": 0.007, "lowest_optical_vibration_at_Γ_in_cm⁻¹": 38, "highest_vibration_at_Γ_without_the_longitudinal_shift_in_cm⁻¹": 1124, "highest_vibration_at_Γ_with_the_longitudinal_shift_in_cm⁻¹": 1148}, "notes_on_the_results": {"notes": ["Electronic permittivity ε∞, with the ions held: 2.36 along a, 2.35 along b and 2.34 along c, with a mean of 2.35. Well below the gap and above the vibrations, the mean gives a refractive index of 1.534, and the birefringence is 0.007.", "Born charges in e, as means over directions: K1 +1.25, K2 +1.21, S +3.16, O1 −1.42 (principal values −2.18, −1.05 and −1.03), O2 −1.37 (principal values −2.20, −0.97 and −0.95), O3 −1.41 (principal values −2.20, −1.04 and −1.00).", "Static permittivity, with the ions free and the cell held: 5.69 along a, 7.55 along b and 6.74 along c, with a mean of 6.66. Of the 4.31 that the ions add to the mean, 0.68 comes from the vibration at 144 cm⁻¹ (kinetic energy 56% K and 38% O), 0.54 from that at 75 cm⁻¹ (89% O) and 0.45 from that at 138 cm⁻¹ (60% K, 28% O and 11% S). The polar vibrations' mean frequency, weighted by what each adds and taken over inverse squares, is 124 cm⁻¹.", "Optical vibrations at Γ, without the longitudinal shift, run from 38 to 1124 cm⁻¹, and number 81. The lowest one's kinetic energy is 68% O, 22% K and 10% S, and the highest one's 54% O and 46% S. With the field that a long polar wave brings, the highest frequency in any direction is 1148 cm⁻¹."]}, "run_times": {"this_calculation": ["Our DFT code, PBE+D3 DFPT Γ-point phonons, permittivity and Born charges with their ground state (28 atoms, 24 k-points): 4.6 min on 16 vCPUs (Intel Xeon)."]}}